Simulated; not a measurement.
{"formula": "C10H12N2", "space_group": "P2_1/c", "property": "relaxed structure and formation energy", "method": {"name": "r²SCAN+rVV10", "program": "dft", "known_error": "On molecular and organic crystals with hydrogen in our tests, none with a Hubbard U, it put 14 formation energies 0.1 eV per atom below their measured enthalpies, and made volumes 5% too small, on average. Its competing phases and elements may have used any of our builds. Put on one zero, their energies agreed within 0.13 meV per atom in nine of ten, but about one magnetic run in fifty ended in another state."}, "notes": ["The hull is built from a list of measured and predicted phases of these elements, in the same method. Most of those were relaxed by a learned potential and then loosely by DFT, which in a few left the potential's cell as it was.", "The formation energy leaves out zero-point energy, which matters with so much hydrogen, and in our tests those of compounds rich in N–H bonds lay 0.06 to 0.19 eV per atom below their measured enthalpies.", "The cohesive energy is relative to free atoms, and not to free molecules.", "An organic compound can lie far above the hull and still keep, since its bonds change only over high barriers.", "The groups are judged by their atoms' distances, and leave out bonds to metals.", "A label such as C1 counts that element's sites, in the structure's order.", "The formation energy is relative to graphite, H₂ molecules and N₂ molecules.", "Our list of phases has no other structure of this formula, so none was compared.", "In a crystal of molecules, the gap in r²SCAN+rVV10 was typically 35 to 45% narrower than by G₀W₀ in our tests."], "values": {"formation_energy_eV_per_atom": -0.051, "energy_above_hull_meV_per_atom": 151, "cohesive_energy_eV_per_atom": 4.83, "band_gap_eV": 4.21, "gap_is_direct": true, "least_direct_gap_eV": 4.21, "density_g_per_cm3": 1.33, "volume_Å3_per_atom": 8.34, "magnetic_order": "none", "covalent_groups_of_non_metals_per_formula_unit": {"C10H12N2": 1}, "dimensions_of_bonding": 0, "is_polar": false, "nearest_neighbours_Å": {"H–N": 1.01, "C–H": 1.08, "C–N": 1.36}, "neighbours": {"C1 and C2": "1 H at 1.08 Å and 2 C at 1.38 to 1.42 Å (C–C–C 107 to 108°)", "C3": "1 N at 1.37 Å and 2 C at 1.38 and 1.49 Å", "C4": "1 H at 1.08 Å, 1 N at 1.36 Å and 1 C at 1.38 Å (N–C–C 108°)", "C5": "2 H at 1.09 and 1.10 Å (106° apart) and 2 C at 1.49 and 1.54 Å (C–C–C 114°)", "H1, H2, H3, H4 and H5": "1 C at 1.08 to 1.10 Å", "H6": "1 N at 1.01 Å, facing 1 N at 3.08 Å (N–H···N 118°, beyond van der Waals contact)", "N": "1 H at 1.01 Å and 2 C at 1.36 and 1.37 Å (C–N–C 110°)"}, "lowest_mixture_of_other_formulas": [{"formula": "C", "share_of_atoms": 0.354}, {"formula": "NH3", "space_group": "P2_13", "share_of_atoms": 0.333, "formation_energy_eV_per_atom": -0.365, "structure_is_from": "the Materials Project"}, {"formula": "CH4", "space_group": "I-43m", "share_of_atoms": 0.312, "formation_energy_eV_per_atom": -0.258, "structure_is_from": "the Materials Project"}], "energy_above_that_mixture_meV_per_atom": 151}, "measured": ["The calculation began from the structure of COD 7217200 (CrystEngComm, 2014, doi:10.1039/C4CE01502A).", "Measured: volume 9.28 Å³/atom (298 K, diffraction)."], "structure": {"cell": {"a": 4.99, "b": 7.231, "c": 11.174, "beta": 96.61}, "sites": [["C", "4e", 0.1362, 0.0794, 0.1491], ["C", "4e", 0.0974, 0.1068, 0.2719], ["C", "4e", 0.2984, 0.0108, 0.3417], ["C", "4e", 0.3613, 0.5314, 0.6478], ["C", "4e", 0.3512, 0.5124, 0.9748], ["H", "4e", 0.059, 0.6881, 0.1941], ["H", "4e", 0.0129, 0.1322, 0.0709], ["H", "4e", 0.2265, 0.0878, 0.5164], ["H", "4e", 0.2847, 0.6492, 1.002], ["H", "4e", 0.4631, 0.5847, 0.5751], ["H", "4e", 0.3844, 0.156, 0.7121], ["N", "4e", 0.4553, 0.572, 0.7643]], "relaxed_in": "r²SCAN+rVV10", "before_relaxation": {"source": "a measured one from the Crystallography Open Database", "space_group": "P2_1/c", "cell": {"a": 5.296, "b": 7.48, "c": 11.401, "beta": 99.51}, "sites": [["C", "4e", 0.1226, 0.1102, 0.1654], ["C", "4e", 0.1259, 0.119, 0.2855], ["C", "4e", 0.3094, 0.0105, 0.3412], ["C", "4e", 0.3145, 0.5023, 0.6479], ["C", "4e", 0.3696, 0.5337, 0.9715], ["H", "4e", 0.007, 0.678, 0.165], ["H", "4e", 0.032, 0.182, 0.108], ["H", "4e", 0.2402, 0.019, 0.5118], ["H", "4e", 0.3632, 0.6623, 0.9814], ["H", "4e", 0.366, 0.542, 0.599], ["H", "4e", 0.459, 0.124, 0.737], ["N", "4e", 0.4266, 0.561, 0.7549]]}}, "notes_on_the_results": {"notes": ["DFT reaches this structure both by itself and after a learned potential has taken the relaxation's first steps. No distortion of lower symmetry was looked for, except any that an order of spins or orbitals brings, so the crystal may be unstable against one.", "Its volume ends 10% smaller than in the measured structure from which it began. The calculation leaves out thermal and zero-point expansion.", "The strongest bonds, judged by their lengths, form separate C₁₀H₁₂N₂ groups, and the shortest contact between those is H–H at 2.14 Å. Between atoms other than H it is C–N at 3.28 Å.", "No moments survive from a start with parallel spins.", "The band gap is direct, at Γ."]}, "run_times": {"relaxation_and_ground_state": ["The learned potential PET-MAD, first guess at the structure, which DFT may not use (48 atoms): 26 s on 4 vCPUs (AMD EPYC).", "r²SCAN+rVV10 single point, 2 runs (48 atoms, 24 k-points, spin-polarised): 13 to 14 s each on 16 vCPUs (Intel Xeon).", "r²SCAN+rVV10 relaxation, 5 runs (48 atoms): from 8 s (30 k-points, 2 steps) to 27 s (24 k-points, 17 steps) on 16 vCPUs (Intel Xeon), summing to 75 s.", "r²SCAN+rVV10 single point with band energies, 2 runs (48 atoms, 30 k-points): 8 s (bands at 5 k-points) and 18 s (bands at 80 k-points) on 16 vCPUs (Intel Xeon).", "Together these used 36 vCPU-minutes."]}}